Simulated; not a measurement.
{"formula": "MgPdPt", "space_group": "Pnma", "property": "electric field gradients and quadrupole couplings", "method": {"name": "r²SCAN", "program": "our DFT code", "known_error": "These runs use's own PAW data, which differ from the ground state's."}, "notes": ["The gradients are for atoms at rest. Vzz is the tensor's principal value of largest size. A coupling is the size of eQVzz/h, for the isotope's tabulated quadrupole moment Q (Stone, IAEA, INDC(NDS)-0833, 2021).", "Spin–orbit coupling is left out, which can move the gradients at and beside Pt. In our tests it moved some heavy elements' by next to nothing, and Bi's in Bi₂Se₃ by over half.", "We haven't compared a gradient at Pt with measurement, so the known error doesn't cover it."], "caution": "Some of these results are doubtful; see the notes after them.", "values": {"sites": {"Mg": {"Vzz_1e21_V_per_m2": 0.41, "asymmetry": 0.78, "isotope": "25Mg", "quadrupole_coupling_size_MHz": 1.99, "highest_NQR_line_MHz": 0.545}, "Pd": {"Vzz_1e21_V_per_m2": 3.52, "asymmetry": 0.64, "isotope": "105Pd", "quadrupole_coupling_size_MHz": 56.2, "highest_NQR_line_MHz": 15.8}, "Pt": {"Vzz_1e21_V_per_m2": -5.18, "asymmetry": 1.0}}}, "structure": {"cell": {"a": 4.881, "b": 4.503, "c": 8.473}, "sites": [["Mg", "4c", 0.1567, 0.25, 0.1482], ["Pd", "4c", 0.1579, 0.25, 0.4891], ["Pt", "4c", 0.1717, 0.25, 0.8225]], "relaxed_in": "r²SCAN", "starting_structure": "a calculated one from the Alexandria database"}, "ground_state": {"method": "r²SCAN", "program": "our DFT code", "energy_above_hull_meV_per_atom": 57, "magnetic_order": "none"}, "notes_on_the_results": {"notes": ["By Löwdin's projections in our DFT code, Pt's d orbitals hold 9.29 electrons, and dxy + dx²−y² − (dxz + dyz)/2 − dz² is +0.08, with z along the axis of Vzz. These counts move charge from anions to cations, so they compare only between sites with like neighbours, and to about 0.03 electron. A positive imbalance makes Vzz more positive, but uneven p orbitals, which aren't counted, often outweigh it.", "The gradient at Pd and Pt is what is left of large parts that cancel. In our repeats of gradients over 0.3 × 10²¹ V/m² that passed our other checks, our DFT code's and VASP's sizes differed by over a quarter at 3 of 36 sites of Pd.", "At Mg and Pd, a coarser mesh of k-points may change the gradient by up to a quarter, or by 0.04 × 10²¹ V/m² where it is small.", "Where the asymmetry is near 1, Vzz's sign and axis say little."]}, "run_times": {"this_property": ["Our DFT code, r²SCAN single point with electric field gradients (12 atoms, 980 k-points): 1.9 min on 4 vCPUs (Intel Xeon).", "Our DFT code, r²SCAN single point with electric field gradients on a coarser k-mesh as a check (12 atoms, 448 k-points): 77 s on 4 vCPUs (Intel Xeon).", "Our DFT code, r²SCAN single point (12 atoms, 448 k-points): 31 s on 4 vCPUs (AMD EPYC).", "Together these used 15 vCPU-minutes."]}}